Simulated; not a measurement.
{"material": "amorphous SiO₂/largely crystalline HfO₂ with an oxide layer of U, at 3.6×10¹⁴ cations/cm²", "family": "thinner and thicker dipole layers between amorphous silica and largely crystalline hafnia", "design": {"dopant": "U", "codopant": null, "share": 50, "cations": 4}, "added_cations_1e14_per_cm2": {"U": 3.63}, "method": "Learned potentials made this structure. NEP89 quenched the two films, and PET-MAD relaxed them, and then, with every mass set to 25 u, melted the middle of the stack at 5000 K, held it at 3200 K for 4.5 ps, cooled it to 1400 K in 9 ps and then to 100 K, and relaxed it. r²SCAN at 500 eV (PAW, Γ point, dipole correction) then relaxed it for up to 12 steps, towards 0.12 eV/Å. Atoms tagged 0 stayed where the potentials put them, and those tagged 2 moved as one body. The undoped stacks' and crystalline oxides' values were calculated beforehand in the DFT code, with the same PAW files. A threshold shift is the vacuum step of a blank, which is the same stack with a layer of HfO₂, less this stack's. The blank's layer has as many cations as this one. What HSE06 adds to the blank is taken from a blank with eight. No cell was tested for whether bonds still join the silica to the hafnia.", "check_against_measurements": "At this dose the method failed its check. With La, Al and Y, mean shifts from the blank were 0.165 V off, where predicting no shift gives 0.166, though the three came out in the measured order. From the stack with no layer, which wasn't the check's zero, they were 0.05 V off. The measured values were interpolated or scaled from other doses, and the other elements and quantities are unchecked at this one. No measured shift was compared for U.", "limits": "There is no silicon channel, gate metal or fixed charge, and the layer was put at the interface by hand. The potentials have no explicit long-range electrostatics. PET-MAD's energies favour large dipoles more than r²SCAN's do, so it probably exaggerates differences between layers. The slab's free faces can set its gap. The melt's height is fixed by an assumed volume for each oxide, which the added thickness mostly repeats.", "note": "This is one small glass. Its step scatters from glass to glass by 0.6 to 1.2 V, depending on the layer, so only the mean of many is a prediction. A state's shares are as the DFT code divides it among the atoms, and another division would give other shares.", "zero_of_the_shifts": "The blank only adds HfO₂ to HfO₂, which should shift nothing, yet its vacuum step lies 0.21 ± 0.05 V from that of the stack with no layer, for an unknown cause. So the zero of these shifts is unsure by about that much, and those from the blank were mostly more negative than the measured ones.", "threshold_shift_of_all_cells_V": {"mean": -0.295, "standard_error": 0.068, "cells": 122, "mean_from_the_stack_with_no_layer": -0.094}, "r2SCAN": {"vacuum_step_hafnia_less_silica_eV": -0.401, "slab_gap_eV": 1.278, "highest_filled_state_shares": {"O": 0.95, "Si": 0.0, "Hf": 0.05, "U": 0.0}, "lowest_empty_state_shares": {"O": 0.08, "Si": 0.0, "Hf": 0.0, "U": 0.92}, "threshold_shift_V": -0.987, "largest_force_left_eV_per_angstrom": 0.097, "dopants": {"U": {"effective_coordination_number": 4.16, "oxygen_bond_angstrom": 2.008, "share_of_its_oxygens_on_Si": 0.22, "share_of_its_oxygens_on_Hf": 0.61}}, "Si_O_Si_bridges": 43, "oxygens_on_one_Si": 10, "O_O_bonds": 0}, "structure_from_the_learned_potentials": {"cell_angstrom": [10.5, 10.5, 29.0], "elements": "O O Si O Si O O O O O Si Si O O O O O O O Si O O Si O O O O O Si O O O O Si O Si O Si O O Si O O O Si O O O Si O Si Si Si Si Si O O O O O O O O O Si Si Si Si O Si O Si O O O Hf O O O O O O O Hf Hf O O O O O Hf Hf O O O O O O Hf Hf O O Hf O Hf O O Hf Hf O Hf Hf O O Hf O Hf O O Hf O O O O O O Hf O Hf O O Hf O O O Hf O Hf Hf O O Hf Hf O O O O O U O O U O U O O O O O U", "tags": "1110110010000111110001001100101010111010100110110100000000110000011111112122121211122221112122111121111112211221122212222121222211221112112221121111111111111111", "positions_angstrom": [[2.063, 4.013, 11.938], [1.613, 1.778, 10.579], [1.175, 0.698, 9.448], [2.556, 7.418, 8.938], [0.952, 3.125, 11.173], [2.106, 7.291, 17.786], [2.048, 0.667, 8.111], [3.734, 3.728, 6.178], [1.348, 9.685, 9.998], [0.396, 8.59, 7.894], [4.088, 7.032, 8.588], [5.14, 9.681, 7.059], [4.251, 5.845, 7.5], [8.716, 8.081, 16.987], [5.353, 9.505, 15.171], [8.508, 2.253, 10.941], [0.152, 3.984, 9.977], [2.456, 6.564, 11.824], [7.866, 5.01, 7.788], [4.957, 4.532, 6.862], [5.914, 10.472, 8.26], [10.193, 1.207, 9.042], [1.022, 4.642, 8.751], [4.654, 8.32, 7.798], [8.135, 10.473, 9.696], [6.238, 8.859, 10.36], [7.579, 8.41, 8.089], [7.849, 2.363, 8.528], [7.623, 10.308, 13.432], [9.134, 9.117, 6.017], [8.294, 5.459, 15.076], [1.551, 3.405, 7.839], [6.857, 4.458, 10.102], [1.189, 8.236, 9.242], [7.655, 8.992, 12.476], [0.958, 7.221, 11.969], [6.734, 6.554, 11.642], [7.139, 3.821, 8.608], [4.508, 4.89, 11.428], [9.204, 5.132, 5.646], [2.93, 5.158, 11.172], [6.347, 9.361, 5.983], [3.873, 10.435, 6.386], [2.402, 5.038, 9.614], [6.442, 8.155, 11.823], [7.524, 7.031, 5.902], [8.887, 0.756, 13.012], [2.929, 0.077, 13.699], [2.306, 0.413, 6.528], [5.21, 8.192, 12.9], [7.704, 5.474, 6.24], [7.001, 9.549, 9.084], [0.225, 5.644, 6.033], [2.143, 3.384, 6.298], [7.676, 8.526, 6.464], [5.615, 3.677, 8.079], [6.231, 4.824, 5.833], [2.024, 1.841, 5.794], [5.063, 6.594, 9.752], [10.464, 2.846, 12.44], [0.423, 7.21, 5.577], [0.58, 5.734, 7.627], [1.295, 9.807, 5.862], [1.266, 4.502, 5.468], [0.193, 8.676, 6.302], [5.836, 5.552, 10.734], [8.916, 2.266, 12.494], [8.696, 1.461, 9.56], [9.341, 5.682, 17.743], [4.982, 8.045, 14.514], [1.941, 10.012, 17.376], [5.02, 9.972, 16.674], [9.3, 6.771, 21.697], [8.231, 3.36, 13.446], [7.551, 9.524, 23.47], [5.803, 8.235, 23.091], [3.992, 7.917, 19.817], [2.305, 4.251, 21.507], [7.843, 3.065, 19.375], [4.054, 1.841, 23.529], [7.397, 0.217, 19.933], [4.005, 0.044, 19.844], [9.976, 3.428, 15.449], [9.307, 2.992, 23.095], [0.552, 0.407, 21.996], [5.808, 4.243, 21.51], [0.556, 1.841, 23.524], [2.812, 2.211, 18.612], [0.688, 0.139, 19.91], [0.294, 3.127, 18.931], [9.301, 8.236, 23.089], [5.614, 9.188, 19.444], [4.048, 9.525, 23.465], [7.552, 7.083, 23.517], [6.211, 10.359, 17.704], [4.194, 0.824, 16.335], [0.653, 5.468, 19.884], [5.784, 6.21, 17.973], [7.552, 5.652, 21.99], [7.59, 3.417, 15.492], [5.57, 2.669, 18.196], [0.33, 8.485, 15.799], [9.35, 9.99, 16.162], [0.421, 7.378, 10.41], [0.179, 7.07, 17.308], [4.05, 7.085, 23.516], [4.052, 4.28, 23.462], [3.848, 2.78, 17.099], [8.941, 9.201, 19.448], [0.548, 9.526, 23.461], [4.051, 5.654, 21.99], [6.145, 4.466, 19.168], [7.307, 8.159, 19.378], [7.556, 1.839, 23.532], [4.053, 0.407, 22.003], [0.554, 4.282, 23.458], [2.044, 3.888, 19.366], [5.806, 9.494, 21.512], [2.303, 6.774, 21.693], [5.807, 2.989, 23.097], [2.305, 1.521, 21.708], [9.069, 0.125, 18.04], [5.802, 6.767, 21.7], [0.15, 8.275, 18.99], [2.3, 9.497, 21.507], [9.305, 4.246, 21.507], [2.305, 2.993, 23.093], [5.806, 1.518, 21.715], [3.848, 6.575, 18.32], [0.372, 0.312, 15.05], [9.303, 1.522, 21.711], [7.554, 0.404, 22.004], [3.043, 4.623, 17.659], [7.95, 9.742, 14.894], [8.058, 1.705, 16.366], [2.301, 8.237, 23.086], [7.177, 4.44, 17.157], [7.409, 1.489, 18.278], [0.552, 5.656, 21.985], [7.557, 4.28, 23.465], [9.296, 9.497, 21.51], [7.408, 6.451, 16.645], [9.408, 4.456, 19.352], [0.553, 7.086, 23.512], [10.469, 6.076, 12.676], [5.928, 7.003, 15.311], [4.149, 5.179, 19.831], [3.078, 2.723, 15.128], [2.189, 9.536, 19.184], [0.66, 5.912, 15.522], [3.348, 7.98, 14.766], [1.789, 9.44, 14.738], [7.628, 5.522, 19.933], [4.466, 1.697, 14.077], [1.003, 8.503, 12.911], [5.673, 3.034, 15.216], [6.301, 0.731, 13.362], [4.422, 8.761, 17.58], [4.284, 2.276, 12.369], [10.225, 4.795, 14.242]]}, "structure_after_r2SCAN": {"cell_angstrom": [10.5, 10.5, 29.0], "elements": "O O Si O Si O O O O O Si Si O O O O O O O Si O O Si O O O O O Si O O O O Si O Si O Si O O Si O O O Si O O O Si O Si Si Si Si Si O O O O O O O O O Si Si Si Si O Si O Si O O O Hf O O O O O O O Hf Hf O O O O O Hf Hf O O O O O O Hf Hf O O Hf O Hf O O Hf Hf O Hf Hf O O Hf O Hf O O Hf O O O O O O Hf O Hf O O Hf O O O Hf O Hf Hf O O Hf Hf O O O O O U O O U O U O O O O O U", "tags": "1110110010000111110001001100101010111010100110110100000000110000011111112122121211122221112122111121111112211221122212222121222211221112112221121111111111111111", "positions_angstrom": [[2.117, 3.975, 11.926], [1.638, 1.762, 10.563], [1.176, 0.687, 9.442], [2.556, 7.418, 8.938], [0.996, 3.114, 11.153], [2.257, 7.155, 17.734], [2.048, 0.667, 8.111], [3.734, 3.728, 6.178], [1.336, 9.681, 10.001], [0.396, 8.59, 7.894], [4.088, 7.032, 8.588], [5.14, 9.681, 7.059], [4.251, 5.845, 7.5], [8.946, 7.929, 16.879], [5.495, 9.402, 15.096], [8.533, 2.233, 10.93], [0.169, 3.982, 9.986], [2.494, 6.528, 11.804], [7.866, 5.01, 7.788], [4.957, 4.532, 6.862], [5.914, 10.472, 8.26], [10.201, 1.208, 9.021], [1.022, 4.642, 8.751], [4.654, 8.32, 7.798], [8.145, 10.469, 9.681], [6.262, 8.847, 10.357], [7.579, 8.41, 8.089], [7.849, 2.363, 8.528], [7.82, 10.195, 13.343], [9.134, 9.117, 6.017], [8.449, 5.346, 15.038], [1.551, 3.405, 7.839], [6.868, 4.422, 10.101], [1.189, 8.236, 9.242], [7.829, 8.89, 12.377], [0.996, 7.175, 11.957], [6.833, 6.506, 11.561], [7.139, 3.821, 8.608], [4.547, 4.859, 11.417], [9.204, 5.132, 5.646], [2.967, 5.128, 11.155], [6.347, 9.361, 5.983], [3.873, 10.435, 6.386], [2.418, 5.022, 9.603], [6.558, 8.1, 11.776], [7.524, 7.031, 5.902], [9.071, 0.665, 12.929], [3.094, -0.126, 13.59], [2.306, 0.413, 6.528], [5.362, 8.104, 12.876], [7.704, 5.474, 6.24], [7.001, 9.549, 9.084], [0.225, 5.644, 6.033], [2.143, 3.384, 6.298], [7.676, 8.526, 6.464], [5.615, 3.677, 8.079], [6.231, 4.824, 5.833], [2.024, 1.841, 5.794], [5.064, 6.582, 9.754], [10.513, 2.821, 12.422], [0.423, 7.21, 5.577], [0.58, 5.734, 7.627], [1.295, 9.807, 5.862], [1.266, 4.502, 5.468], [0.193, 8.676, 6.302], [5.86, 5.533, 10.712], [8.985, 2.19, 12.461], [8.704, 1.453, 9.541], [9.475, 5.541, 17.679], [5.161, 7.91, 14.486], [2.022, 9.81, 17.31], [5.09, 9.817, 16.602], [9.435, 6.501, 21.58], [8.268, 3.247, 13.43], [7.686, 9.254, 23.354], [5.938, 7.965, 22.974], [4.162, 7.655, 19.707], [2.44, 3.982, 21.39], [7.958, 2.812, 19.32], [4.19, 1.571, 23.413], [7.528, -0.062, 19.813], [4.121, -0.213, 19.713], [10.072, 3.301, 15.379], [9.442, 2.723, 22.978], [0.687, 0.138, 21.88], [5.944, 3.973, 21.394], [0.691, 1.572, 23.407], [2.986, 2.018, 18.472], [0.846, -0.122, 19.782], [0.413, 2.899, 18.75], [9.436, 7.966, 22.972], [5.741, 8.952, 19.332], [4.183, 9.256, 23.348], [7.687, 6.814, 23.401], [6.286, 10.208, 17.612], [4.206, 0.625, 16.238], [0.778, 5.217, 19.759], [5.88, 5.94, 17.862], [7.687, 5.382, 21.874], [7.697, 3.229, 15.475], [5.71, 2.473, 18.071], [0.529, 8.312, 15.69], [9.546, 9.829, 16.072], [0.437, 7.362, 10.411], [0.339, 6.883, 17.222], [4.185, 6.816, 23.4], [4.187, 4.011, 23.346], [4.002, 2.612, 16.953], [9.066, 8.962, 19.318], [0.683, 9.257, 23.345], [4.186, 5.385, 21.874], [6.266, 4.205, 19.121], [7.43, 7.916, 19.079], [7.692, 1.569, 23.415], [4.188, 0.138, 21.886], [0.689, 4.012, 23.342], [2.168, 3.636, 19.245], [5.941, 9.224, 21.396], [2.438, 6.504, 21.576], [5.942, 2.72, 22.981], [2.44, 1.252, 21.592], [9.216, -0.076, 17.948], [5.937, 6.498, 21.584], [0.288, 8.033, 18.931], [2.435, 9.228, 21.39], [9.44, 3.977, 21.391], [2.44, 2.723, 22.976], [5.941, 1.248, 21.599], [3.973, 6.309, 18.216], [0.59, 0.168, 14.984], [9.438, 1.252, 21.594], [7.689, 0.135, 21.887], [3.131, 4.429, 17.516], [8.147, 9.622, 14.8], [8.206, 1.528, 16.294], [2.436, 7.968, 22.97], [7.394, 4.255, 17.128], [7.545, 1.257, 18.201], [0.687, 5.387, 21.868], [7.692, 4.01, 23.349], [9.432, 9.227, 21.394], [7.579, 6.294, 16.691], [9.537, 4.213, 19.24], [0.688, 6.816, 23.396], [10.516, 6.038, 12.681], [6.14, 6.911, 15.291], [4.249, 4.908, 19.715], [3.253, 2.541, 14.932], [2.325, 9.239, 19.086], [0.838, 5.718, 15.463], [3.529, 7.789, 14.736], [1.993, 9.285, 14.699], [7.755, 5.289, 19.809], [4.63, 1.5, 13.952], [1.09, 8.448, 12.91], [5.773, 2.797, 15.253], [6.504, 0.629, 13.251], [4.511, 8.578, 17.475], [4.413, 2.12, 12.27], [10.293, 4.688, 14.193]]}, "run_times": ["melt and quench of 2 cells with the learned potential PET-MAD, 64 runs (160 atoms): 1,976 to 4,891 s each on 4 vCPUs (AMD EPYC, Intel Xeon).", "r²SCAN relaxation, 128 runs (160 atoms): 357 to 4,882 s each on 16 vCPUs (AMD EPYC, Intel Xeon).", "HSE06 single point, 4 runs (160 atoms): 571 to 777 s each on 16 vCPUs (AMD EPYC)."]}